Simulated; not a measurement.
{"formula": "TiRh5Zn4", "space_group": "P4/mmm", "property": "relaxed structure and formation energy", "method": {"name": "r²SCAN", "program": "dft", "known_error": "On alloys and other crystals with few anions or none in our tests, it missed measured formation enthalpies by 0.05 eV per atom and volumes by 1.5% on average. Its competing phases and elements may have used any of our builds. Put on one zero, their energies agreed within 0.13 meV per atom in nine of ten, but about one magnetic run in fifty ended in another state."}, "notes": ["A learned potential took the relaxation's first steps, and DFT finished it. No distortion of lower symmetry was looked for, except any that an order of spins or orbitals brings, so the crystal may be unstable against one.", "The hull is built from a list of measured and predicted phases of these elements, in the same method. Most of those were relaxed by a learned potential and then loosely by DFT, which in a few left the potential's cell as it was.", "In our tests the cohesive energies of 22 transition metals missed by 0.4 eV per atom on average, and a compound carries its elements' errors in proportion.", "The states at the Fermi level are averaged over about 0.1 eV.", "A label such as Rh1 counts that element's sites, in the structure's order.", "The formation energy is relative to ω-Ti (lower in r²SCAN than its usual form), fcc Rh and hcp Zn.", "Our list of phases has no other structure of this formula, so none was compared."], "structure": {"cell": {"a": 3.031, "c": 14.773}, "sites": [["Ti", "1a", 0, 0, 0], ["Rh", "1d", 0.5, 0.5, 0.5], ["Rh", "2h", 0.5, 0.5, 0.1001], ["Rh", "2h", 0.5, 0.5, 0.3004], ["Zn", "2g", 0, 0, 0.2054], ["Zn", "2g", 0, 0, 0.4013]], "relaxed_in": "r²SCAN", "before_relaxation": {"source": "a calculated one from the Alexandria database", "space_group": "P4/mmm", "cell": {"a": 3.065, "c": 14.927}, "sites": [["Ti", "1a", 0, 0, 0], ["Rh", "1d", 0.5, 0.5, 0.5], ["Rh", "2h", 0.5, 0.5, 0.0993], ["Rh", "2h", 0.5, 0.5, 0.2999], ["Zn", "2g", 0, 0, 0.2048], ["Zn", "2g", 0, 0, 0.4008]]}}, "values": {"formation_energy_eV_per_atom": -0.596, "energy_above_hull_meV_per_atom": 38, "cohesive_energy_eV_per_atom": 4.37, "band_gap_eV": 0.0, "states_at_fermi_level_per_eV_per_atom": 0.38, "unenhanced_sommerfeld_coefficient_mJ_per_K2_per_mol_of_atoms": 0.9, "density_g_per_cm3": 10.08, "volume_Å3_per_atom": 13.57, "magnetic_order": "none", "dimensions_of_bonding": 3, "is_polar": false, "nearest_neighbours_Å": {"Rh–Zn": 2.56, "Ti–Rh": 2.6}, "neighbours": {"Ti": "8 Rh at 2.60 Å, 4 Ti at 3.03 Å and 2 Zn at 3.03 Å", "Rh1": "8 Zn at 2.59 Å and 6 Rh (2 at 2.95 and 4 at 3.03 Å)", "Rh2": "4 Ti at 2.60 Å, 4 Zn at 2.65 Å and 6 Rh (2 at 2.96 and 4 at 3.03 Å)", "Rh3": "8 Zn (4 at 2.56 and 4 at 2.61 Å) and 6 Rh (1 at 2.95, 1 at 2.96 and 4 at 3.03 Å)", "Zn1": "8 Rh (4 at 2.56 and 4 at 2.65 Å), 5 Zn (1 at 2.89 and 4 at 3.03 Å) and 1 Ti at 3.03 Å", "Zn2": "8 Rh (4 at 2.59 and 4 at 2.61 Å) and 6 Zn (1 at 2.89, 1 at 2.92 and 4 at 3.03 Å)"}, "lowest_mixture_of_other_formulas": [{"formula": "TiRh6Zn5", "space_group": "Cmmm", "share_of_atoms": 0.6, "formation_energy_eV_per_atom": -0.604, "structure_is_from": "Alexandria"}, {"formula": "TiRh4Zn3", "space_group": "P4/mmm", "share_of_atoms": 0.4, "formation_energy_eV_per_atom": -0.679, "structure_is_from": "OQMD"}], "energy_above_that_mixture_meV_per_atom": 38}, "notes_on_the_results": {"notes": ["No lower state came from starting with parallel spins."]}, "run_times": {"relaxation_and_ground_state": ["The learned potential PET-MAD, first guess at the structure, which DFT may not use (10 atoms): 16 s on 4 vCPUs (AMD EPYC).", "r²SCAN single point, 5 runs (10 atoms): from 8 s (256 k-points, light settings) to 17 s (676 k-points) on 4 vCPUs (AMD EPYC), summing to 58 s.", "r²SCAN relaxation (10 atoms, 288 k-points, 4 steps): 12 s on 4 vCPUs (AMD EPYC).", "r²SCAN single point with band energies (10 atoms, 324 k-points, bands at 169 k-points): 8 s on 16 vCPUs (AMD EPYC).", "Together these used 7.9 vCPU-minutes."]}}